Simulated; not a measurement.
{"formula": "AsO2", "space_group": "P-1", "property": "lattice thermal conductivity", "of": {"temperature_K": 300}, "method": {"name": "the phonons' Boltzmann equation with three-phonon, four-phonon and isotope scattering, and wave-like tunnelling between branches, on forces from r²SCAN+rVV10", "program": "The DFT code, phono3py 4.13 and FourPhonon 1.3, with our own scripts for the force constants", "known_error": "In our test of r²SCAN+rVV10 near 300 K on 14 crystals of layers or chains, and none of molecules, it was typically a factor of 1.4 from the measured value, and mostly too high."}, "notes": ["The conductivity is a mean over directions, for the perfect lattice as it is at 0 K, whether or not that survives to this temperature.", "The force constants were fitted to the forces in 142 randomly displaced supercells, with Born charges found by perturbation theory with r²SCAN.", "Across weak bonds the value is the least sure: in three layered crystals, other random supercells moved it by 11 to 24%, and the ratio of the best direction to the worst by up to 37%.", "The strongest bonds set the cubic forces' share, which says little of a loosely held atom.", "The carriers' medians are weighted by the heat that each mode carries, and that of the free path needn't be the product of the other two. These medians follow whichever modes still carry the heat, so more scattering can raise them.", "The carriers' speed along a direction is only its part that way, and the figures that name no direction are of the mean.", "Branches are counted from the lowest at each wavevector.", "The phonons' mesh has 693 wavevectors, and a listed mode's share of the heat is that of all its equivalent wavevectors together. The modes nearest Γ also stand for the longer waves that the mesh misses, so their shares, and those of the lowest frequencies, depend on the mesh.", "Tunnelling between branches is in the conductivity, and is left out of the shares of the heat and of the medians.", "An element's sites are numbered in the order in which the structure lists them.", "Wavevectors q are in the reciprocal axes of the conventional cell.", "The remaining notes are on the crystal's structure and ground state.", "The gap in r²SCAN+rVV10 is typically 20 to 30% too narrow, by our tests."], "structure": {"cell": {"a": 4.576, "b": 5.584, "c": 6.851, "alpha": 107.8, "beta": 105.63, "gamma": 94.79}, "sites": [["As", "2i", 0.0489, 0.1506, 0.2959], ["As", "2i", 0.4511, 0.507, 0.7943], ["O", "2i", 0.1939, 0.4294, 0.2391], ["O", "2i", 0.2454, 0.2274, 0.5808], ["O", "2i", 0.2846, 0.7229, 0.6703], ["O", "2i", 0.4291, 0.702, 0.0469]], "relaxed_in": "r²SCAN+rVV10", "starting_structure": "a calculated one from the Alexandria database"}, "values": {"conductivity_W_per_m_K": 6.2, "conductivity_by_axis_W_per_m_K": {"a": 7.1, "b": 3.1, "c": 9.0}, "principal_conductivities_W_per_m_K": [2.2, 7.3, 9.1], "isotopically_pure_conductivity_W_per_m_K": 6.2, "conductivity_in_100_nm_grains_W_per_m_K": 4.1, "conductivity_by_axis_within_one_100_nm_grain_W_per_m_K": {"a": 4.8, "b": 2.0, "c": 6.1}, "frequency_below_which_heat_is_carried_in_100_nm_grains_cm-1": {"50%": 62, "90%": 226}, "percent_of_heat_by_the_lowest_three_branches_in_100_nm_grains": 73, "lattice_thermal_diffusivity_mm2_per_s": 2.8, "isochoric_heat_capacity_MJ_per_m3_K": 2.24, "heat_carriers": {"median_free_path_nm": 41, "median_speed_km_per_s": 2.4, "median_lifetime_ps": 15, "percent_of_heat_capacity_that_carries_half_the_heat": 1.3}, "heat_carriers_along_the_best_direction": {"median_speed_km_per_s": 2.1, "median_lifetime_ps": 14, "percent_of_heat_capacity_that_carries_half_the_heat": 0.85}, "heat_carriers_along_the_worst_direction": {"median_speed_km_per_s": 1.3, "median_lifetime_ps": 21, "percent_of_heat_capacity_that_carries_half_the_heat": 0.42}, "frequency_below_which_heat_is_carried_cm-1": {"50%": 50, "90%": 169}, "percent_of_heat_by_frequency_cm-1": {"0 to 50": 48, "50 to 100": 36, "100 to 150": 5, "150 to 200": 3, "200 to 250": 2, "250 to 300": 1, "over 300": 5}, "percent_of_heat_by_branch": {"1": 22, "2": 30, "3": 30, "4": 4, "5": 3, "6": 1, "7 to 36": 11}, "modes_that_carry_the_most_heat": [{"branch": 3, "at": "q = (0, 0, 1/7)", "equivalent_wavevectors": 2, "frequency_cm-1": 45, "speed_km_per_s": 5.7, "lifetime_ps": 32, "percent_of_heat": 2.5}, {"branch": 3, "at": "q = (1/11, 0, −1/7)", "equivalent_wavevectors": 2, "frequency_cm-1": 42, "speed_km_per_s": 5.3, "lifetime_ps": 34, "percent_of_heat": 2.3}, {"branch": 3, "at": "q = (1/11, 0, 0)", "equivalent_wavevectors": 2, "frequency_cm-1": 32, "speed_km_per_s": 4.8, "lifetime_ps": 40, "percent_of_heat": 2.1}, {"branch": 3, "at": "q = (0, 1/9, −1/7)", "equivalent_wavevectors": 2, "frequency_cm-1": 45, "speed_km_per_s": 5.6, "lifetime_ps": 24, "percent_of_heat": 1.9}, {"branch": 2, "at": "q = (0, 0, 1/7)", "equivalent_wavevectors": 2, "frequency_cm-1": 23, "speed_km_per_s": 3.3, "lifetime_ps": 73, "percent_of_heat": 1.9}, {"branch": 2, "at": "q = (1/11, 0, 0)", "equivalent_wavevectors": 2, "frequency_cm-1": 21, "speed_km_per_s": 3.0, "lifetime_ps": 86, "percent_of_heat": 1.7}, {"branch": 2, "at": "q = (1/11, 0, −1/7)", "equivalent_wavevectors": 2, "frequency_cm-1": 26, "speed_km_per_s": 3.2, "lifetime_ps": 64, "percent_of_heat": 1.6}, {"branch": 3, "at": "q = (1/11, −1/9, 0)", "equivalent_wavevectors": 2, "frequency_cm-1": 33, "speed_km_per_s": 4.2, "lifetime_ps": 33, "percent_of_heat": 1.2}], "heat_capacity_weighted_anharmonic_linewidth_percent_of_frequency": 1.6, "cubic_forces_at_classical_thermal_displacements_percent_of_harmonic": 13, "four_phonon_percent_of_heat_carrying_phonons_scattering": 13, "tunnelling_percent_of_conductivity": 3}, "ground_state": {"method": "r²SCAN+rVV10", "program": "dft", "energy_above_hull_meV_per_atom": 21, "magnetic_order": "none"}, "notes_on_the_results": {"notes": ["The direction of the lowest principal value lies 11° from the normal to a and c.", "The conductivity would be 16% higher without four-phonon scattering, and 4% lower in the relaxation-time approximation.", "Our own correction for the longest sound waves, which phono3py's mesh samples poorly, gives 12% of the conductivity.", "The grains' walls are taken to scatter every phonon. The conductivity in grains includes 0.19 W/(m K) of tunnelling, which was calculated again with the walls' scattering added to the modes' widths. The values by axis within one grain include tunnelling.", "Tunnelling isn't calculated again for the mean values without four-phonon scattering and with one isotope of each element, but is held at 0.19 W/(m K).", "By the fitted force constants, the lowest optical mode at Γ is 90 cm⁻¹, with 61% of its kinetic energy on As (37% on As1 and 24% on As2) and 39% on O (18% on O4); and the lowest mode of the waves that double the cell, at q = (0, 1/2, 0), is 35 cm⁻¹, moving the atoms mostly along a, with 71% of its kinetic energy on As (36% on As2 and 35% on As1) and 29% on O. Under 40 cm⁻¹ the fit can be off by tens of cm⁻¹, and can hide a weak instability. A mode can be low because its atoms are heavy, so these shares needn't show which atom is held most loosely.", "A separate calculation of its harmonic spectrum, by frozen waves, found no imaginary mode at its own wavevectors.", "The remaining notes are on the crystal's structure and ground state.", "The crystal lies 21 meV per atom above another structure of this formula, a measured one (COD 9007637) in space group Pnma."]}, "run_times": {"this_property": ["Drawing of randomly displaced supercells: 2 s on 4 vCPUs (AMD EPYC).", "r²SCAN+rVV10 single point, 112 runs: from 4 s (48 atoms, 6 k-points) to 22 s (60 atoms, 2×2×2 k-mesh) on 16 vCPUs, summing to 16 min.", "r²SCAN+rVV10 single point, 34 runs: from 11 s (36 atoms, 2×2×2 k-mesh) to 26 s (60 atoms, 3 k-points) on 4 vCPUs (Intel Xeon), summing to 10 min.", "r²SCAN DFPT permittivity and Born charges with their ground state (12 atoms, 60 k-points, further k-points of its own for the field's response): 17 s on 16 vCPUs (Intel Xeon).", "phono3py and FourPhonon, phonon Boltzmann transport with three-phonon scattering and randomly sampled four-phonon processes, after a fit of force constants to given forces (12 atoms, 693 three-phonon q-points): 7.8 min on 16 vCPUs (AMD EPYC).", "Together these used 7.2 vCPU-hours."]}}